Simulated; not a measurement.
{"formula": "Zn2MnWO6", "space_group": "P2_1/c", "property": "refractive index and optical absorption", "method": {"name": "r²SCAN+U by independent particles, moved to HSE06's gap, without excitons, local fields, phonons or spin–orbit coupling", "program": "dft", "known_error": "We have no test on magnets, and in our tests on 54 other crystals with direct gaps over 1.2 eV, it missed the refractive index measured below the gap by 3% on average."}, "notes": ["In a magnet one shift for all transitions is crude, and those within an ion's own shell, which colour many such crystals, are missing. If p, d or f levels of W form a band edge, spin–orbit coupling mixes them, which can brighten a weak or forbidden transition, though not one that parity forbids, and can shrink the spread between polarisations.", "Spin–orbit coupling, which is left out, narrows the band gap by an estimated 0.11 eV, and may move the onsets by as much.", "The onsets share the error of HSE06's gap. In our tests on 44 magnetic insulators of 3d metals, HSE06 missed the measured gap, mostly an edge of absorption, by 0.7 eV on average, and was usually too wide.", "The remaining notes are on the crystal's structure and ground state.", "In our tests on oxides of divalent Mn or Ni, the gap in r²SCAN with a U was mostly too narrow, by up to 1.8 eV.", "With spin–orbit coupling a gap in r²SCAN+U is usually too narrow, so it needn't be nearer the real one than the gap without.", "r²SCAN+U can choose the wrong magnetic order, or give one to a crystal that really has none."], "caution": "The crystal's structure or ground state is in some doubt; see the notes after the results.", "values": {"refractive_index_at_long_wavelengths": 2.3, "electronic_permittivity": 5.3, "refractive_index_at_589_nm": 2.44, "refractive_index_at_589_nm_by_polarisation": {"at 50° from c": 2.33, "at 17° from a": 2.49, "along b": 2.5}, "birefringence_at_long_wavelengths": 0.131, "birefringence_at_589_nm": 0.175, "abbe_number": null, "onset_of_direct_absorption_at_1_per_μm_eV": 2.7, "onset_above_band_gap_eV": 0.07, "onset_of_direct_absorption_at_10_per_μm_eV": 3.24, "direct_absorption_at_589_nm_per_μm": 0, "efficiency_of_an_ideal_solar_cell_0.5_μm_thick_by_direct_absorption_percent": 8.6}, "structure": {"cell": {"a": 5.244, "b": 5.235, "c": 9.324, "beta": 122.7}, "sites": [["Zn", "4e", 0.2231, 0.0249, 0.7384], ["Mn", "2a", 0, 0, 0], ["W", "2d", 0.5, 0, 0.5], ["O", "4e", 0.1541, 0.1044, 0.2729], ["O", "4e", 0.234, 0.6607, 0.0524], ["O", "4e", 0.4469, 0.191, 0.0881]], "relaxed_in": "r²SCAN+U (U = 1.7 eV on Mn and 3 eV on W)", "starting_structure": "a calculated one from the Alexandria database"}, "ground_state": {"method": "r²SCAN+U", "program": "dft", "energy_above_hull_meV_per_atom": 101, "magnetic_order": "antiferromagnetic"}, "notes_on_the_results": {"notes": ["Every transition is moved up by 0.77 eV, which makes the least direct gap 2.66 eV, as in HSE06. The band gap in HSE06 is 2.63 eV, and without phonons nothing is absorbed between the two.", "The transition across r²SCAN+U's least direct gap is weak: its Kane energy 2|p|²/m is 0.14 eV, as a mean over polarisations. Several states lie at each end, and the Kane energy is summed over those at one end. The first transition at that point whose mean Kane energy is 1 eV or more lies 1.44 eV higher.", "Some polarisation reaches 1 per μm at 2.68 eV, and at 2.81 eV all of them do, a spread of 0.13 eV. The first polarisation lies along b and the last nearly perpendicular to the ab plane, 90° apart.", "Up to 10 eV, the mean ε₂, smoothed by 0.1 eV, has a peak of 6.8 at 5.2 eV.", "The mean index rises by 0.1597 from 656 to 486 nm, for an Abbe number of 9.0, which doesn't count, since the crystal absorbs at or near those wavelengths.", "Sunlight (AM1.5G) offers 4.7 mA/cm² above the band gap of 2.63 eV, of which a film 500 nm thick on a mirror, with no reflection at its front, absorbs 4.0. With only the radiative loss of a perfect absorber with that gap, a film's efficiency would be 8.6%.", "The remaining notes are on the crystal's structure and ground state.", "Another structure of this formula, one from the Materials Project in space group R3, lies 32 meV per atom below the crystal.", "The ground state's band edges weren't searched for again with spin–orbit coupling, so its gap with that may be too wide."]}, "run_times": {"this_property": ["HSE06 single point (40 atoms, 16 k-points, spin-polarised): 96 s on 16 vCPUs (AMD EPYC).", "r²SCAN+U single point with independent-particle optics (40 atoms, 96 k-points, 320 bands, k·p interpolation between the k-points, spin-polarised): 3.6 min on 16 vCPUs (AMD EPYC).", "r²SCAN+U single point with independent-particle optics (40 atoms, 96 k-points, 1 k-point for the optics, 93 empty bands, spin-polarised): 92 s on 16 vCPUs (AMD EPYC).", "Together these used 1.8 vCPU-hours."]}}